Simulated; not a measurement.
{"formula": "Sr6PdAu5", "space_group": "Cmmm", "property": "plasma frequency and Fermi velocity", "method": {"name": "r²SCAN", "program": "The DFT code and BoltzTraP2 26.3.1", "known_error": "In our tests on 28 metals, its plasma frequencies missed the measured ones by 13% in the median and were mostly too high, most of all in the magnets Fe and FeSn, at 1.7 and 2.6 times the measured."}, "notes": ["BoltzTraP2 interpolated the bands from 15120 irreducible k-points. The sums over the Fermi surface are at 300 K, without spin–orbit coupling. The plasma frequency is Drude's, unscreened. All electrons are taken to have one mean free path λ, which isn't calculated. Correlations that make electrons heavier are left out."], "values": {"plasma_frequency_eV": 5.25, "rms_fermi_velocity_1e5_m_per_s": 6.71, "resistivity_times_mean_free_path_1e-16_ohm_m2": 12.8, "lowest_plasma_frequency_eV": 5.17, "highest_plasma_frequency_eV": 5.36, "resistivity_times_mean_free_path_along_best_axis_1e-16_ohm_m2": 12.4, "resistivity_times_mean_free_path_along_worst_axis_1e-16_ohm_m2": 13.1}, "structure": {"cell": {"a": 5.35, "b": 16.052, "c": 7.6}, "sites": [["Sr", "4k", 0, 0, 0.2481], ["Sr", "8n", 0, 0.3345, 0.2486], ["Pd", "2b", 0.5, 0, 0], ["Au", "2c", 0.5, 0, 0.5], ["Au", "4i", 0, 0.1647, 0], ["Au", "4j", 0, 0.1674, 0.5]], "relaxed_in": "r²SCAN", "starting_structure": "a calculated one from the Alexandria database"}, "ground_state": {"method": "r²SCAN", "program": "dft", "energy_above_hull_meV_per_atom": 65, "magnetic_order": "none"}, "notes_on_the_results": {"notes": ["The plasma frequency is 5.36 eV along c, 5.21 along a and 5.17 along b, with a root mean square of 5.25. On their own k-mesh, these sums have 0.64 states per eV and atom at the Fermi level.", "The resistivity times λ is 12.4 × 10⁻¹⁶ Ω m² along c, 12.8 along a and 13.1 along b, with a harmonic mean of 12.8."]}, "run_times": {"this_property": ["r²SCAN single point with band energies, 34 runs (12 atoms, 144 k-points): from 8 s (bands at 50 k-points) to 55 s (bands at 945 k-points) on 16 vCPUs (AMD EPYC), summing to 21 min.", "BoltzTraP2, band interpolation and Boltzmann transport, 5 runs (12 atoms, 7 bands): from 6 s (50 irreducible k-points) to 22 s (1,881 irreducible k-points) on 4 vCPUs (Intel Xeon), summing to 50 s.", "BoltzTraP2, band interpolation and Boltzmann transport, 2 runs (12 atoms, 7 bands): 1.8 min (5,484 irreducible k-points) and 16 min (15,120 irreducible k-points) on 32 vCPUs.", "Together these used 15 vCPU-hours."]}}